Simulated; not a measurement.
{"formula": "Y6RhSn2", "space_group": "P-62m", "property": "magnetic moments under pressure", "method": {"name": "r²SCAN, from cells of slightly less and more volume with the shape and atoms relaxed, at 0 K", "program": "dft", "known_error": "In our tests of r²SCAN on three strongly magnetic metals, the net moment's fall with pressure was within 12% of the measured one in two of them, but three times too small in YFe₂, and in 29 crystals whose d ln m/d ln V was 1 or more, another meta-GGA found no magnetic order in half, and typically differed by a factor of two in the rest."}, "notes": ["The values leave out spin–orbit coupling.", "The remaining notes are on the crystal's structure and ground state.", "r²SCAN can give a metal moments that are too large, or that the real one lacks, and can choose the wrong order."], "structure": {"cell": {"a": 8.385, "c": 4.098}, "sites": [["Y", "3f", 0.4039, 0, 0], ["Y", "3g", 0.7587, 0, 0.5], ["Rh", "1a", 0, 0, 0], ["Sn", "2d", "1/3", "2/3", 0.5]], "relaxed_in": "r²SCAN", "starting_structure": "a calculated one from the Alexandria database"}, "values": {"log_moment_slope_with_log_volume": -0.23, "hydrostatic_bulk_modulus_GPa": 63.4}, "ground_state": {"method": "r²SCAN", "program": "dft", "energy_above_hull_meV_per_atom": 50, "magnetic_order": "ferromagnetic"}, "notes_on_the_results": {"notes": ["With 2% less and more volume (steps of 0.02 in ln V), and the shape and atoms relaxed, in the same magnetic order, the pressure changes by +1.31 and −1.22 GPa, which is a bulk modulus of 63.4 GPa. Each 1% of volume changes a by 0.30% and c by 0.40%.", "The integral of the spin density's size, which is 0.41 μB per atom, changes by +0.52% when squeezed and by −0.41% when stretched, so d ln m/d ln V is −0.23. The net moment changes by +0.057 and −0.042 μB per formula unit."]}, "run_times": {"this_property": ["r²SCAN relaxation in a fixed cell, 7 runs (9 atoms, 432 k-points, spin-polarised): from 14 s (1 step) to 79 s (3 steps) on 16 vCPUs, summing to 4.0 min."]}}